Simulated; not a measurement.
{"formula": "GdCu5", "space_group": "P6/mmm", "property": "plasma frequency and Fermi velocity", "method": {"name": "r²SCAN", "program": "The DFT code and BoltzTraP2 26.3.1", "known_error": "In our tests on 28 metals, its plasma frequencies missed the measured ones by 13% in the median and were mostly too high, most of all in the magnets Fe and FeSn, at 1.7 and 2.6 times the measured."}, "notes": ["BoltzTraP2 interpolated the bands from 189 irreducible k-points. The sums over the Fermi surface are at 300 K, without spin–orbit coupling. The plasma frequency is Drude's, unscreened. All electrons are taken to have one mean free path λ, which isn't calculated. Correlations that make electrons heavier are left out.", "These are the figures of the magnetic order that is given, and can change much with that order.", "The remaining notes are on the crystal's structure and ground state.", "r²SCAN can choose the wrong magnetic order in a metal."], "caution": "The crystal's structure or ground state is in some doubt; see the notes after the results.", "values": {"plasma_frequency_eV": 5.37, "rms_fermi_velocity_1e5_m_per_s": 5.24, "resistivity_times_mean_free_path_1e-16_ohm_m2": 9.86, "lowest_plasma_frequency_eV": 4.53, "highest_plasma_frequency_eV": 6.75, "resistivity_times_mean_free_path_along_best_axis_1e-16_ohm_m2": 6.81, "resistivity_times_mean_free_path_along_worst_axis_1e-16_ohm_m2": 12.7, "spin_polarisation_of_current_percent": 12}, "structure": {"cell": {"a": 5.024, "c": 4.031}, "sites": [["Gd", "1a", 0, 0, 0], ["Cu", "2c", "1/3", "2/3", 0], ["Cu", "3g", 0.5, 0, 0.5]], "relaxed_in": "r²SCAN", "starting_structure": "a measured one from the Crystallography Open Database"}, "ground_state": {"method": "r²SCAN", "program": "dft", "energy_above_hull_meV_per_atom": 0, "magnetic_order": "ferromagnetic"}, "notes_on_the_results": {"notes": ["The plasma frequency is 4.53 eV in the ab plane and 6.75 along c, with a root mean square of 5.37.", "The resistivity times λ is 12.7 × 10⁻¹⁶ Ω m² in the ab plane and 6.81 along c, with a harmonic mean of 9.86.", "The mean plasma frequency is 4.01 eV for the majority spin and 3.57 eV for the minority spin, which add in squares. In these sums the two spins have 0.33 and 0.26 states per eV and atom, with root-mean-square velocities of 5.21 and 5.29 × 10⁵ m/s. With one relaxation time, the current's spin polarisation is 12%, in favour of the majority spin.", "The remaining notes are on the crystal's structure and ground state.", "Learned potentials relaxed some other structures of this formula and put them higher, and DFT didn't calculate them, so one may still be lower."]}, "run_times": {"this_property": ["r²SCAN single point with band energies (6 atoms, 1,200 k-points, bands at 84 k-points, spin-polarised): 37 s on 4 vCPUs (AMD EPYC).", "r²SCAN single point with band energies, 2 runs (6 atoms, 1,200 k-points, spin-polarised): 16 s (bands at 189 k-points) and 18 s (bands at 320 k-points) on 16 vCPUs (AMD EPYC).", "BoltzTraP2, band interpolation and Boltzmann transport, 2 runs (6 atoms, 11 bands): 12 s (84 irreducible k-points) and 13 s (189 irreducible k-points) on 4 vCPUs (AMD EPYC).", "Together these used 13 vCPU-minutes."]}}